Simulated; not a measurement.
{"formula": "TiBr4", "space_group": "Pa-3", "property": "a structure, formation energy and energy above competing phases from up to four learned potentials", "method": {"name": "a look by learned potentials, starting from the crystal as relaxed in r²SCAN+rVV10", "program": "UPET 0.3.1; MACE 0.3.16; ASE 3.30", "run_in": "the learned potential PET-MAD", "as_run": ["Learned potentials relaxed the crystal again, with its symmetry kept, so the structure and all values here come from their relaxations and not from DFT's. They give no moments and no gap. This is PET-MAD's structure."], "in_general": "Up to four learned potentials, and not DFT, relax the crystal, its elements and its likeliest competing phases: PET-MAD 1.6 and PET-OMATPES, which learned r²SCAN, and PET-OMat and MACE-MPA-0, which learned PBE. The first that suits it gives the values. None has dispersion or tells magnetic orders apart. For nine in ten dense, nonmagnetic crystals, volume was within 1% of r²SCAN's, and energy above competing phases within 25 meV per atom. ASE relaxes each structure, and our own scripts compare their energies. A gas is taken as a solid, with a fixed correction to r²SCAN's gas in the potentials that learned that functional.", "caveats": ["This crystal's bonds form no network in three dimensions. If its parts are held together only weakly, the volume can be far off, since the energy then changes little with the gaps between them and no potential has dispersion."]}, "notes": ["potential | learned from | space group | volume (Å³ per atom) | formation energy (eV per atom) | height above the lowest mixture (meV per atom) | height above the formula's lowest other listed structure (meV per atom)", "Fixed settings of the potentials' relaxations of a crystal and its competing phases, unless a run says otherwise: BFGS moves the atoms and the cell together, in steps of up to 0.15 Å, until the forces are under 0.003 eV/Å or ten energies in a row lie within 0.04 meV per atom. It stops after 300 steps, or fewer in a cell of over 20 atoms, and has then settled only if its energy moved by under 2 meV per atom in the last fifth of those steps."], "caution": "Some of these results are doubtful; see the notes after them.", "values": {"volume_in_a_learned_potential_at_its_own_relaxed_structure_in_Å³_per_atom": 37.45, "formation_energy_in_a_learned_potential_at_its_own_relaxed_structures_in_eV_per_atom": -1.375, "energy_above_competing_phases_in_a_learned_potential_at_its_own_relaxed_structures_in_meV_per_atom": -232}, "structure": {"cell": {"a": 11.079}, "sites": [["Ti", "8c", 0.1286, 0.1286, 0.1286], ["Br", "8c", 0.2495, 0.2495, 0.2495], ["Br", "24d", 0.0054, 0.2494, 0.0095]], "relaxed_in": "r²SCAN+rVV10", "starting_structure": "a measured one from the Crystallography Open Database"}, "notes_on_the_results": {"notes": ["Learned potentials relaxed the crystal again, with its symmetry kept, so the structure and all values here come from their relaxations and not from DFT's. They give no moments and no gap. This is PET-MAD's structure.", "Relaxed TiBr₄: space group Pa-3, 40 atoms in the primitive cell, 37.45 Å³ per atom, 3.26 g/cm³", "{\"group\": \"Pa-3\", \"cell\": {\"a\": 11.442}, \"sites\": [[\"Ti\", \"8c\", 0.1294, 0.1294, 0.1294], [\"Br\", \"8c\", 0.2466, 0.2466, 0.2466], [\"Br\", \"24d\", 0.0081, 0.2469, 0.0161]]}", "Neighbours: Ti has 4 Br (1 at 2.32 and 3 at 2.33 Å) [TiBr₄ tetrahedron]. Br1 has 1 Ti at 2.32 Å. Br2 has 1 Ti at 2.33 Å.", "The strongest bonds, judged by their lengths, form separate TiBr₄ groups, and the shortest contact between those is Br–Br at 4.04 Å.", "PET-MAD | r²SCAN | Pa-3 | 37.45 | −1.375 | −232 | 1", "PET-OMATPES | r²SCAN | Pa-3 | 37.60 | −1.366 | −210 | 0", "PET-OMat | PBE | Pa-3 | 47.49 | −1.241 | −224 | 0", "MACE-MPA-0 | PBE | Pa-3 | 51.06 | −1.233 | −234 | 0", "Each potential's energies are on its own scale. It relaxed the elements too, and the listed phases that were likeliest to compete: 4 compounds of other formulas and 2 other structures of this formula. In PET-MAD the energy above these competing phases is −232 meV per atom, which is the height above the mixture. The crystal lies within 5 meV per atom of the lowest other listed structure in that potential, which counts as a tie.", "In PET-MAD, PET-OMat and MACE-MPA-0, the lowest mixture is 80% TiBr₃ (structure by analogy, space group P6_3/mcm) and 20% elemental Br (space group Cmce), by atoms. In PET-OMATPES, it is 80% TiBr₃ (from the Materials Project, space group P-1) and 20% elemental Br (space group Cmce), by atoms. In each potential, the formula's lowest other listed structure is TiBr₄ (from the Materials Project, space group P2_1/c).", "In PET-OMat and MACE-MPA-0, which learned PBE, the volume is at least 26% larger than in PET-MAD and PET-OMATPES, which learned r²SCAN, where about 2% is usual. This crystal's bonds form no network in three dimensions. If its parts are held together only weakly, the volume can be far off, since the energy then changes little with the gaps between them and no potential has dispersion.", "Relaxing the crystal took 11 steps in PET-MAD, 10 steps in PET-OMATPES (from PET-MAD's result), 32 steps in PET-OMat and 41 steps in MACE-MPA-0."]}, "run_times": {"this_calculation": ["The learned potentials MACE-MPA-0, PET-MAD, PET-OMat and PET-OMATPES, relaxation in each, 11 runs: from 26 s (4 atoms) to 80 s (40 atoms) on 4 vCPUs, summing to 9.4 min."]}}